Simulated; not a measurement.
{"formula": "Ca2Co3Ir2B4", "space_group": "Fmmm", "property": "magnetic ground state among collinear orders", "method": {"name": "r²SCAN", "program": "dft", "known_error": "On metals of V to Ni other than oxides and halides in our tests, it told rightly whether a magnet has a net moment or is an antiferromagnet in 82 of 96, made strong magnets' net moments 14% too large on average, and gave moments to 13 of 22 that have no magnetic order. Its competing phases and elements may have used any of our builds. Put on one zero, their energies agreed within 0.13 meV per atom in nine of ten, but about one magnetic run in fifty ended in another state."}, "notes": ["The values leave out spin–orbit coupling.", "r²SCAN puts the magnetic metals Cr, Fe and Co too low in energy beside many of their compounds, so one that has been made can seem unstable, most of all where that element is among its competing phases."], "structure": {"cell": {"a": 5.324, "b": 9.308, "c": 10.786}, "sites": [["Ca", "8i", 0, 0, 0.3568], ["Co", "4a", 0, 0, 0], ["Co", "8f", 0.25, 0.25, 0.25], ["Ir", "8e", 0.25, 0.25, 0], ["B", "16m", 0, 0.1554, 0.1362]], "relaxed_in": "r²SCAN", "starting_structure": "a calculated one from the Open Quantum Materials Database"}, "values": {"magnetic_order": "none", "kind_of_order_is_decided_in_this_method": true, "net_moment_μB_per_formula_unit": 0.0}, "ground_state": {"method": "r²SCAN", "program": "dft", "energy_above_hull_meV_per_atom": 90}, "notes_on_the_results": {"notes": ["No lower state came from starting with parallel or opposed spins."]}}